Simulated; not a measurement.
{"formula": "TlRu(SO4)2", "space_group": "R-3", "property": "a calculation that gave no result", "of": {"calculation": "magnetocrystalline anisotropy", "settings": {"functional": "r2SCAN", "self-consistent": false}}, "method": {"name": "magnetocrystalline anisotropy, for the crystal as relaxed in r²SCAN", "program": "dft"}, "notes": ["The remaining notes are on the crystal's structure and ground state.", "The magnetic orders were compared without spin–orbit coupling, which is strong on Ru, and can change which is lowest.", "r²SCAN can choose the wrong magnetic order, or give one to a crystal that really has none."], "caution": "The crystal's structure or ground state is in some doubt; see the notes after the results.", "structure": {"cell": {"a": 4.783, "c": 25.207}, "sites": [["Tl", "3a", 0, 0, 0], ["Ru", "3b", 0, 0, 0.5], ["S", "6c", 0, 0, 0.2345], ["O", "6c", 0, 0, 0.2922], ["O", "18f", 0.0162, 0.3027, 0.215]], "relaxed_in": "r²SCAN", "starting_structure": "a calculated one, made by putting other elements into a structure from the Materials Project or the Crystallography Open Database and relaxing it with the learned potential PET-OMat"}, "ground_state": {"method": "r²SCAN", "program": "dft", "energy_above_hull_meV_per_atom": 0, "magnetic_order": "antiferromagnetic", "kind_of_order_is_decided_in_this_method": false}, "notes_on_the_results": {"notes": ["The anisotropy is not settled, since second variation couldn't be solved, and self-consistent runs alone aren't made for an order of so low a symmetry. The finest k-mesh has 48 points, with a smearing of 0.05 eV.", "The remaining notes are on the crystal's structure and ground state.", "The magnetic order is undecided, since the lowest states are too close to rank with confidence.", "The gap depends on the order: in r²SCAN and on the same k-points, another state, with a net moment of 1.0 μB per formula unit, has a gap that is 0.11 eV narrower.", "Without a U, the gap in r²SCAN of a compound with moments on an open d shell can be several times too narrow."]}, "run_times": {"this_calculation": ["r²SCAN single point with force-theorem magnetic anisotropy, stopped by an error (24 atoms, 48 k-points, spin-polarised): 1.7 min on 16 vCPUs (Intel Xeon).", "r²SCAN single point (24 atoms, 48 k-points, spin-polarised): 31 s on 16 vCPUs (Intel Xeon).", "pymatgen, Ewald sums of magnetic dipoles: 1 s on 4 vCPUs (Intel Xeon).", "Together these used 36 vCPU-minutes."]}}